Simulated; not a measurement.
{"step": "CH3N(CH2)CHCN(CH3)CH3* + O* → CH3N(CH)CHCN(CH3)CH3* + OH*", "face": "Co(0001)", "about": "Part of a network of reactions for the thermal atomic layer deposition of Co on itself. The slab was cut from the crystal at rev-vdW-DF2's lattice (a = 2.478, c = 4.003 Å), and is 6.0 Å thick, with its lowest 50% of atoms held. It's a magnet in rev-vdW-DF2, with up to 1.7 μB on an atom, and the learned potentials that proposed its structures take no spin. In rev-vdW-DF2's tests of this slab with Cl, CO and an adatom, a finer k-mesh than the energies' moved an energy of adsorption by up to 0.02 eV (1.2%), a wider cell (where the site was the same) by 0.01 eV (0.7%), and more held layers by 0.02 eV (0.9%), where the percentages are of those energies' mean size. r²SCAN+rVV10 makes the clean slab a stronger magnet than rev-vdW-DF2 does (1.80 μB an atom against 1.67), and can stand apart on it: counted from CH₄ and H₂, it puts a C atom 0.67 eV higher, against at most 0.13 on the pure metals without spin.", "method": "Plane-wave PAW DFT in our DFT code. rev-vdW-DF2 made the structures and vibrations, from starts that learned potentials proposed, and r²SCAN+rVV10, optB88-vdW and RPBE are single points on those structures. optB88-vdW is close kin to rev-vdW-DF2, so their agreement shows little, and RPBE has no dispersion, so it binds large fragments too weakly. A star marks what is adsorbed. Each fragment is alone in its cell on a clean face, where a film that grows is crowded and rough. Energies are electronic, with no zero-point energy unless they say so. The slab is Co64, with its lowest 32 atoms held, in a cell of 0.85 nm² by 22.5 Å, with a dipole correction. Its k-mesh is 2×2 shifted for structures and 3×3 shifted for energies, which are extrapolated from a Gaussian smearing of 0.2 eV. Each energy had a search for lower electronic states. rev-vdW-DF2's also tested for a magnet, and the other methods have spin only where it found one. Wavenumbers are with the slab held still, so by the reduced mass the stretch of a bond to one of its atoms is too low, by up to about half where that atom is much the lighter. Reactants and products are each at their lowest found, and apart, from runs that aren't among those timed here. Atoms count as bonded within 1.22 times the sum of their covalent radii plus 0.1 Å, and hollows of different stacking aren't told apart.", "search": "The learned potential PET-MAD began 18 scans and 40 guesses with the bonds half made, and refined the lowest, which it also tried at 24 other places. Another learned potential climbed from 32 copies of the lowest tops. DFT tried 3 of the lowest paths, and a lower one may exist. Moves between sites and conformers are taken to be faster than the step. One calculator jumped between all these structures, which is the likely cause of any warning on its trajectory's energy.", "known_errors": ["Against 15 barriers of small molecules on Ru, Rh, Ir and NiAl, derived from measurements (three are those of functionals that match molecular beams, one of them RPBE), the mean absolute error was 0.41 eV (46% of the mean size) in rev-vdW-DF2, 0.50 (55%) in r²SCAN+rVV10, 0.35 (39%) in optB88-vdW and 0.16 (18%) in RPBE. On average rev-vdW-DF2 put the 7 from the gas 0.56 eV (77%) too low, the 5 splittings on the surface 0.29 eV (31%) too low and the 3 recombinations 0.28 eV (22%) too high. In rev-vdW-DF2, 29 differences between them of over 0.2 eV (0.87 on average) were 58% off, and 86% had the right sign. So rev-vdW-DF2 missed our pass mark (0.2 eV and 25%, with differences under 50% off and 85% right in sign). RPBE met it. Trends between faces are barely tested. No measured case had a halogen, a precursor or a large ligand, or was on Mo or a silicide.", "A random 162 steps were searched again on PET-MAD alone, about three times as hard and from another seed. In rev-vdW-DF2 its top was over 0.1 eV lower (about 14% of a typical barrier) in 24, and that much higher in 11. Only 10 of the lower ones were converged saddles that lead to the products, and those were at most 0.5 eV lower.", "As a test of the program alone, VASP made r²SCAN+rVV10 single points on the same structures for 1099 steps of smaller fragments without spin. Its barriers differed from our DFT code's by a mean 0.004 eV (0.6% of their mean size), and by at most 0.03."], "outcome": "The top is a saddle that was converged on DFT's forces, with a negative curvature along its mode. DFT relaxations from its two sides gave the structures before and after it. Those could stop at 0.05 eV/Å, so either may be a shelf and no true minimum.", "top_above_the_reactants_eV": {"rev-vdW-DF2": 1.25, "r²SCAN+rVV10": 1.19, "optB88-vdW": 1.3, "RPBE": 1.3, "range": "0.11 eV, 9% of their mean size (0.11 eV without RPBE)"}, "reaction_energy_eV": {"rev-vdW-DF2": 0.2, "r²SCAN+rVV10": 0.03, "optB88-vdW": 0.25, "RPBE": 0.2, "range": "0.22 eV, 129% of their mean size (0.22 eV without RPBE)", "signs": "too near zero to tell"}, "rates": {"about": "By transition-state theory, at kT/h over the highest in free energy of the top and the two sides, with no tunnelling, diffusion or count of equivalent paths. Where two fragments meet, a constant is per site, and is to be multiplied by both coverages. The adsorbate's atoms vibrate harmonically on a rigid slab, with imaginary modes and those under 50 cm⁻¹ raised to that, which understates the entropy of what is loosely bound.", "°C": [200, 300, 400], "forward": {"rev-vdW-DF2_zero_point_change_to_the_top_eV": -0.14, "rev-vdW-DF2_prefactor_over_the_top_at_300_°C_per_s": "5.0e+12", "log10_rate_constant_per_s": {"rev-vdW-DF2": [0.8, 2.9, 4.4], "r²SCAN+rVV10": [1.4, 3.4, 4.8], "optB88-vdW": [0.3, 2.5, 4.0], "RPBE": [0.3, 2.5, 4.1], "range": [1.1, 0.9, 0.8], "range_without_RPBE": [1.1, 0.9, 0.8]}}, "backward": {"rev-vdW-DF2_zero_point_change_to_the_top_eV": -0.12, "rev-vdW-DF2_prefactor_over_the_top_at_300_°C_per_s": "4.2e+12", "log10_rate_constant_per_s": {"rev-vdW-DF2": [2.7, 4.4, 5.7], "r²SCAN+rVV10": [1.5, 3.4, 4.8], "optB88-vdW": [2.7, 4.4, 5.7], "RPBE": [2.2, 4.0, 5.3], "range": [1.2, 1.0, 0.9], "range_without_RPBE": [1.2, 1.0, 0.9]}}}, "in_rev-vdW-DF2": {"apart": {"CH3N(CH2)CHCN(CH3)CH3*": "C to 2 Co; N to 1 Co (×2); C to 1 Co; C to 3 Co", "O*": "O to 3 Co", "CH3N(CH)CHCN(CH3)CH3*": "C to 3 Co (×2); N to 1 Co (×2); C to 1 Co", "OH*": "O to 3 Co"}, "along_the_path": {"before": {"eV_against_the_top_on_the_structures_mesh": -1.19, "parting_C1–H2_Å": 1.1, "forming_H2–O21_Å": 2.36, "bonded": "C to 2 Co; N to 1 Co (×2); C to 1 Co; C to 3 Co; O to 3 Co"}, "top": {"eV_against_the_top_on_the_structures_mesh": 0.0, "parting_C1–H2_Å": 1.53, "forming_H2–O21_Å": 1.23, "bonded": "C to 2 Co; H to 1 Co; N to 1 Co (×2); C to 1 Co; C to 3 Co; O to 3 Co"}, "after": {"eV_against_the_top_on_the_structures_mesh": -0.7, "parting_C1–H2_Å": 3.99, "forming_H2–O21_Å": 0.97, "bonded": "C to 3 Co (×2); N to 1 Co (×2); C to 1 Co; O to 3 Co"}}, "at_the_top": {"bonds_to_the_slab_Å": {"C1–Co(s)": [2.0, 2.06], "H2–Co(s)": [1.77], "N4–Co(s)": [2.0], "C9–Co(s)": [2.03], "C11–Co(s)": [1.93, 2.08, 2.31], "N12–Co(s)": [2.08], "O21–Co(s)": [1.93, 1.93, 2.13]}, "own_bonds_Å": {"C1–N4": 1.48, "N4–C5": 1.48, "N4–C9": 1.46, "C9–C11": 1.43, "C11–N12": 1.46, "N12–C13": 1.48, "N12–C17": 1.48, "H2–O21": 1.23}, "bader_charge_e": -1.57, "bader_charges_e": {"C1": -0.19, "N4": -0.96, "C5": 0.29, "C9": 0.15, "C11": -0.04, "N12": -0.97, "C13": 0.29, "C17": 0.3, "O21": -1.02}, "work_function_eV": {"clean": 5.21, "with_it": 3.69}, "d_band_centre_of_the_bonded_atoms_when_clean_eV": -1.39, "moment_of_the_cell_μB": {"clean": 106.89, "with_it": 104.66}, "largest_move_of_a_slab_atom_Å": 0.1, "wavenumbers_cm-1": "1552i 94 118 135 166 187 216 227 238 264 275 287 309 324 341 377 414 430 452 479 513 534 548 580 603 786 793 855 950 960 995 1043 1069 1084 1108 1127 1134 1150 1179 1195 1221 1327 1367 1383 1393 1408 1423 1427 1428 1431 1442 1454 2859 2879 2889 2895 2948 2960 2962 2997 3004 3013 3043", "structure_Å": "C1 0.00 0.00 1.64; H2 0.82 1.29 1.73; H3 -0.68 0.12 2.50; N4 1.11 -0.94 1.91; C5 1.99 -0.60 3.05; H6 2.36 0.43 2.94; H7 1.42 -0.69 4.00; H8 2.84 -1.29 3.06; C9 0.69 -2.34 1.96; H10 -0.08 -2.53 2.73; C11 1.63 -3.33 1.55; N12 1.59 -4.68 2.11; C13 0.42 -5.04 2.92; H14 0.44 -4.54 3.91; H15 0.42 -6.13 3.07; H16 -0.51 -4.77 2.40; C17 2.82 -5.05 2.85; H18 2.84 -6.14 2.98; H19 3.71 -4.72 2.28; H20 2.84 -4.55 3.83; O21 1.68 2.11 1.39; Co(s) -0.98 -0.78 0.08; Co(s) 0.22 1.31 0.06; Co(s) 1.59 -0.81 -0.02; Co(s) 0.25 -2.91 0.06; Co(s) 1.53 -5.12 0.09; Co(s) 2.80 -2.96 0.06; Co(s) 2.84 1.34 0.05; Co(s) 1.52 3.52 0.08"}}, "doubts": ["Some of these results are doubtful; see the notes after them."], "notes_on_the_results": {"doubts": ["The top changes the cell's moment by -2.2 μB in rev-vdW-DF2, but by +0.2 in r²SCAN+rVV10, so their magnetic states may differ."]}, "run_times": ["a search for a fragment's poses with the learned potential PET-MAD (84 atoms): 612 s on 16 vCPUs (AMD EPYC).", "a search for a step's saddles with the learned potential PET-MAD (85 atoms): 1,205 s on 16 vCPUs (AMD EPYC).", "rev-vdW-DF2 search for a saddle and its ends in our DFT code, with the learned potential PET-MAD choosing the steps, 2 runs (85 atoms): 747 to 970 s each on 16 vCPUs (AMD EPYC).", "rev-vdW-DF2 relaxation of a slab in our DFT code (64 atoms): 82 s on 16 vCPUs (Intel Xeon).", "rev-vdW-DF2 single point on a slab in our DFT code, with a search for lower electronic states, 3 runs (64 to 85 atoms): 138 to 294 s each on 16 vCPUs (AMD EPYC, Intel Xeon).", "r²SCAN+rVV10 single point on a slab in our DFT code, with a search for lower electronic states, 2 runs (64 to 85 atoms): 241 to 456 s each on 16 vCPUs (AMD EPYC, Intel Xeon).", "optB88-vdW single point on a slab in our DFT code, with a search for lower electronic states, 2 runs (64 to 85 atoms): 277 to 419 s each on 16 vCPUs (Intel Xeon).", "RPBE single point on a slab in our DFT code, with a search for lower electronic states, 2 runs (64 to 85 atoms): 124 to 301 s each on 16 vCPUs (AMD EPYC, Intel Xeon).", "searches for saddles and their ends with a learned potential, and not DFT (85 atoms): 14 s on one shared H100.", "rev-vdW-DF2 force constants of an adsorbate by finite differences in our DFT code, 4 runs (85 atoms): 555 to 1,452 s each on 16 vCPUs (AMD EPYC, Intel Xeon)."]}